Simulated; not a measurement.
{"formula": "Sc2Mg3Zr", "space_group": "P4/mmm", "property": "optical response and colour of a metal", "method": {"name": "r²SCAN", "program": "dft", "known_error": "In our tests on 21 metals, its reflectance near 633 nm missed the measured one by 4 percentage points in the median, but by 19 to 28 in copper, TiN and AuAl₂, and in an earlier test by 38 in VN."}, "notes": ["The spectrum is that of independent particles, without local fields or spin–orbit coupling. The free electrons' damping isn't calculated, but taken as 0.1 eV. The transitions between bands are smeared by 0.1 eV, and their lifetimes, which would smooth peaks and dips, are left out.", "A reflectance is a flat surface's at normal incidence, and the colour is that of its mirror reflection in daylight. They and ε are means over polarisations. The film is free-standing and has that mean ε, and the sunlight is AM1.5G. The sphere is far smaller than the wavelength, and a value for a range is a mean over photon energy.", "These are the figures of the magnetic order that is given, and can change much with that order. The plasma energy and colour can be far off if the moments are false.", "The lowest plasmon is taken as the first energy at which ε₁ rises through zero with an ε₂ under 2, or under 5 if that zero is sharp. The strongest peak of energy loss can lie far higher. Over 8 eV ε₁ often grazes zero, so the plasmon can be many eV wide, and another zero could have counted. Its energy hasn't been tested against measurement."], "caution": "The crystal's structure or ground state is in some doubt; see the notes after the results.", "values": {"unscreened_plasma_energy_of_free_electrons_eV": 2.7, "least_unscreened_plasma_energy_over_polarisations_eV": 2.24, "polarisation_of_plasmon_and_onset": "across c", "lowest_plasmon_eV": 12.61, "interband_onset_eV": null, "reflectance_percent": {"450 nm": 59, "550 nm": 63, "633 nm": 58, "650 nm": 58}, "permittivity_at_633_nm": {"ε1": -2.2, "ε2": 24}, "interband_ε2": {"0.5 eV": 68, "0.75 eV": 28, "1 eV": 22, "1.25 eV": 22, "1.5 eV": 24, "2 eV": 24, "3 eV": 8.1, "5 eV": 5.7}, "plasmonic_quality_−ε1/ε2_at_633_nm": 0.09, "colour_CIELAB": {"L*": 83, "a*": -5, "b*": 3, "C*": 6}, "sunlight_absorbed_by_an_opaque_piece_percent": 41, "daylight_through_a_10_nm_film_percent": 21, "width_of_hyperbolic_range_eV": 0.0, "absorption_of_a_small_sphere_in_water_um2_per_um3": {"400 to 700 nm": 20, "700 to 1350 nm": 5.7}, "mean_interband_ε2_from_800_to_2500_nm": 28}, "structure": {"cell": {"a": 3.531, "c": 10.948}, "sites": [["Sc", "2g", 0, 0, 0.1736], ["Mg", "1c", 0.5, 0.5, 0], ["Mg", "2h", 0.5, 0.5, 0.3373], ["Zr", "1b", 0, 0, 0.5]], "relaxed_in": "r²SCAN", "starting_structure": "a calculated one from the Alexandria database"}, "ground_state": {"method": "r²SCAN", "program": "dft", "energy_above_hull_meV_per_atom": 54, "magnetic_order": "ferromagnetic", "kind_of_order_is_decided_in_this_method": false}, "notes_on_the_results": {"notes": ["The free electrons' plasma energy is 2.70 eV (2.9 across c and 2.2 along c). The plasmon is given for light polarised across c, where the crystal conducts best. That polarisation's ε₁ first rises through zero at 0.96 eV, but with an ε₂ of 22 that is too damped to count as a plasmon. The lowest zero that is sharp, or has little loss, is the plasmon at 12.61 eV. By axis, the lowest plasmons are: none under 8 eV (a zero at 0.96 eV is too damped) across c and 4.15 eV (a zero at 0.27 eV is too damped) along c.", "Up to 8 eV, the mean ε₂ of the transitions between bands has a local peak of 8.6 at 5.5 eV. For light polarised across c, the ε₂ of the transitions between bands is already over 1 at 0.3 eV, the lowest energy that is looked at, so no onset is given. A clear window, in which it stays under 1 just above the plasmon, is looked for only where the plasmon lies under 5 eV.", "At 633 nm, depending on the polarisation, it reflects 57% across c and 61% along c, a contrast of 4 points.", "Between 0.5 and 5 eV, a small sphere of it in water absorbs with its most prominent peak at 3.96 eV, where its cross-section for each volume is 86 μm² per μm³ and ε is −1.7 + 4.1i. The sphere's plasmon needs ε₁ near −3.5 and a small ε₂.", "From 5.33 eV to 5.51 eV, ε₁ is negative for one polarisation and positive for another, and that is the widest of several such stretches. But to count as hyperbolic it has to be larger in size than ε₂ in both, and no such range is 0.05 eV wide. Within that stretch it comes nearest at 5.42 eV, where ε is 1.1 + 8.2i across c and −1.1 + 9.2i along c.", "The remaining notes are on the crystal's structure and ground state.", "The magnetic order is undecided, since the lowest states are too close to rank with confidence. DFT often gives a metal weak moments that the real one lacks, so this one's may not be real."]}, "run_times": {"this_property": ["r²SCAN single point with independent-particle optics (6 atoms, 600 k-points, 300-point k-mesh for the optics, 88 bands, k·p interpolation between the k-points, spin-polarised): 58 s on 4 vCPUs (AMD EPYC)."]}}